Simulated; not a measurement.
{"formula": "Ca2GaBi2", "space_group": "Cmc2_1", "property": "relaxed structure and formation energy", "method": {"name": "r²SCAN+rVV10", "program": "dft"}, "notes": ["A learned potential took the relaxation's first steps, and DFT finished it. No distortion of lower symmetry was looked for, except any that an order of spins or orbitals brings, so the crystal may be unstable against one.", "The values with spin–orbit coupling rest on a further run, with no atom moved. All the others leave it out. In our tests on four compounds of Pb, formation energies lay 0.12 eV per atom below measured enthalpies on average without the coupling, and 0.03 below with it.", "The hull is built from a list of measured and predicted phases of these elements, in the same method. Most of those were relaxed by a learned potential and then loosely by DFT, which in a few left the potential's cell as it was.", "Without spin–orbit coupling, which lowers free atoms of Tl, Pb, Bi and Po, the cohesive energy is too high.", "The states at the Fermi level are averaged over about 0.1 eV.", "A label such as Ca1 counts that element's sites, in the structure's order.", "The formation energy is relative to fcc Ca, α-Ga and rhombohedral Bi.", "Our list of phases has no other structure of this formula, so none was compared."], "values": {"formation_energy_eV_per_atom": -0.692, "energy_above_hull_meV_per_atom": 89, "cohesive_energy_eV_per_atom": 3.2, "band_gap_eV": 0.0, "states_at_fermi_level_per_eV_per_atom": 0.14, "unenhanced_sommerfeld_coefficient_mJ_per_K2_per_mol_of_atoms": 0.33, "density_g_per_cm3": 6.34, "volume_Å3_per_atom": 29.74, "magnetic_order": "none", "formation_energy_with_spin_orbit_eV_per_atom": -0.667, "band_gap_with_spin_orbit_eV": 0.0, "states_at_fermi_level_with_spin_orbit_per_eV_per_atom": 0.14, "dimensions_of_bonding": 3, "is_polar": true, "nearest_neighbours_Å": {"Ga–Bi": 2.86, "Ca–Bi": 3.19, "Ca–Ga": 3.23}, "neighbours": {"Ca1": "6 Bi (1 at 3.19 and 5 at 3.35 Å), 4 Ga (2 at 3.35 and 2 at 3.77 Å) and 4 Ca (2 at 3.50, 1 at 3.80 and 1 at 3.90 Å)", "Ca2": "1 Ga at 3.23 Å, 6 Bi at 3.30 to 3.65 Å and 2 Ca at 3.80 and 3.90 Å", "Ga": "4 Bi (2 at 2.86 and 2 at 2.92 Å) and 5 Ca (1 at 3.23, 2 at 3.35 and 2 at 3.77 Å)", "Bi1": "2 Ga at 2.86 Å (129° apart) and 6 Ca at 3.19 to 3.65 Å", "Bi2": "2 Ga at 2.92 Å (110° apart) and 6 Ca (4 at 3.35 and 2 at 3.40 Å)"}, "lowest_mixture_of_other_formulas": [{"formula": "Ca5Ga2Bi6", "space_group": "Pbam", "share_of_atoms": 0.623, "formation_energy_eV_per_atom": -0.751, "structure_is_by_analogy": true}, {"formula": "Ca11GaBi9", "space_group": "Iba2", "share_of_atoms": 0.263, "formation_energy_eV_per_atom": -1.006, "structure_is_by_analogy": true}, {"formula": "CaGa4", "space_group": "I4/mmm", "share_of_atoms": 0.115, "formation_energy_eV_per_atom": -0.43, "structure_is_from": "the Materials Project"}], "energy_above_that_mixture_meV_per_atom": 89}, "structure": {"cell": {"a": 5.166, "b": 16.483, "c": 6.984}, "sites": [["Ca", "4a", 0, 0.0063, 0], ["Ca", "4a", 0, 0.2078, 0.2631], ["Ga", "4a", 0, 0.4001, 0.1746], ["Bi", "4a", 0, 0.1676, 0.7491], ["Bi", "4a", 0, 0.4264, 0.7607]], "relaxed_in": "r²SCAN+rVV10", "before_relaxation": {"source": "a calculated one from the Alexandria database", "space_group": "Cmc2_1", "cell": {"a": 5.248, "b": 16.653, "c": 7.059}, "sites": [["Ca", "4a", 0, 0.0054, 0], ["Ca", "4a", 0, 0.2072, 0.2649], ["Ga", "4a", 0, 0.3995, 0.1772], ["Bi", "4a", 0, 0.1684, 0.7511], ["Bi", "4a", 0, 0.4255, 0.759]]}}, "notes_on_the_results": {"notes": ["No moments survive from a start with parallel spins.", "Its electrons could fill whole bands, but these overlap the next by at least 1.76 eV."], "on_the_method": {"known_error": "On compounds with a large volume per atom in our tests, it missed measured formation enthalpies by 0.06 eV per atom and volumes by 1.7% on average. Its competing phases and elements may have used any of our builds. Put on one zero, their energies agreed within 0.13 meV per atom in nine of ten, but about one magnetic run in fifty ended in another state."}}, "run_times": {"relaxation_and_ground_state": ["The learned potential PET-MAD, first guess at the structure, which DFT may not use (10 atoms): 12 s on 4 vCPUs (Intel Xeon).", "r²SCAN+rVV10 single point, 2 runs (10 atoms): 22 s (144 k-points, light settings) and 28 s (36 k-points, spin-polarised) on 4 vCPUs (AMD EPYC).", "r²SCAN+rVV10 single point, 2 runs (10 atoms): 13 s (144 k-points, spin-polarised, light settings) and 14 s (320 k-points) on 16 vCPUs (AMD EPYC).", "r²SCAN+rVV10 relaxation, 2 runs (10 atoms, 5 steps): 17 s (144 k-points) and 26 s (320 k-points) on 16 vCPUs (AMD EPYC).", "r²SCAN+rVV10 single point with band energies (10 atoms, 160 k-points, bands at 152 k-points): 23 s on 16 vCPUs (AMD EPYC).", "r²SCAN+rVV10 single point with density of states (10 atoms, 72 k-points, 576-point k-mesh for the density of states): 17 s on 16 vCPUs (AMD EPYC).", "r²SCAN+rVV10+SOC single point with density of states (10 atoms, 72 k-points, 576-point k-mesh for the density of states): 62 s on 16 vCPUs (AMD EPYC).", "Together these used 50 vCPU-minutes."]}}